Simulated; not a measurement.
{"formula": "Ti2Ir3Al2", "space_group": "R-3m", "property": "Mössbauer parameters", "of": {"nucleus": "193Ir"}, "method": {"name": "r²SCAN", "program": "dft", "known_error": "These runs use's own PAW data, which differ from the ground state's."}, "notes": ["Spin–orbit coupling is left out, which can move the gradients at and beside Ir. In our tests it moved some heavy elements' by next to nothing, and Bi's in Bi₂Se₃ by over half."], "caution": "Some of these results are doubtful; see the notes after them.", "values": {"sites": {"Ir1": {"isomer_shift_mm_per_s": -0.16, "quadrupole_splitting_mm_per_s": -0.12, "Vzz_1e21_V_per_m2": -0.78, "asymmetry": 0, "Vzz_axis": "along c (towards a neighbouring Ti)"}, "Ir2": {"isomer_shift_mm_per_s": 1.89, "quadrupole_splitting_mm_per_s": -0.17, "Vzz_1e21_V_per_m2": -1.07, "asymmetry": 0, "Vzz_axis": "along c (along its bonds to Al and Ti)"}}, "mean_isomer_shift_mm_per_s": 1.2}, "structure": {"cell": {"a": 4.243, "c": 20.949}, "sites": [["Ti", "6c", 0, 0, 0.1268], ["Ir", "3a", 0, 0, 0], ["Ir", "6c", 0, 0, 0.2492], ["Al", "6c", 0, 0, 0.3794]], "relaxed_in": "r²SCAN", "starting_structure": "a calculated one from the Alexandria database"}, "ground_state": {"method": "r²SCAN", "program": "dft", "energy_above_hull_meV_per_atom": 75, "magnetic_order": "none"}, "notes_on_the_results": {"notes": ["The parameters are for atoms at rest. Velocities are for the γ ray of 73 keV. The splitting has the sign of eQVzz, for the ground level's tabulated quadrupole moment Q of +751 mb (Stone, IAEA, INDC(NDS)-0833, 2021). A site's number counts its element's sites in the structure's order.", "At Ir1, a coarser mesh of k-points changes the quadrupole splitting by 0.01 mm/s.", "By Löwdin's projections in the DFT code, Ir1's d orbitals hold 8.14 electrons, and dxy + dx²−y² − (dxz + dyz)/2 − dz² is +0.08, with z along the axis of Vzz; Ir2's d orbitals hold 8.06 electrons, and dxy + dx²−y² − (dxz + dyz)/2 − dz² is +0.01, with z along the axis of Vzz. These counts move charge from anions to cations, so they compare only between sites with like neighbours, and to about 0.03 electron. A positive imbalance makes Vzz more positive, but uneven p orbitals, which aren't counted, often outweigh it.", "The isomer shift is against Ir metal, from the density at the nucleus by a straight line that is fitted to the measured shifts of 7 sites. So few sites make the known error itself unsure, and five of them are complex ions, which we calculated in salts of our own choice."]}, "run_times": {"this_property": ["r²SCAN single point with electric field gradients (7 atoms, 4,000 k-points): 62 s on 4 vCPUs (Intel Xeon).", "r²SCAN single point with electric field gradients on a coarser k-mesh as a check (7 atoms, 1,728 k-points): 55 s on 4 vCPUs (Intel Xeon).", "r²SCAN single point (7 atoms, 864 k-points): 19 s on 4 vCPUs (AMD EPYC).", "Together these used 9.1 vCPU-minutes."]}}